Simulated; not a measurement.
{"formula": "SnSiSe3", "space_group": "P-31m", "property": "optical response and colour of a metal", "method": {"name": "r²SCAN+rVV10", "program": "dft", "known_error": "In our tests on 21 metals, its reflectance near 633 nm missed the measured one by 4 percentage points in the median, but by 19 to 28 in copper, TiN and AuAl₂, and in an earlier test by 38 in VN."}, "notes": ["The spectrum is that of independent particles, without local fields or spin–orbit coupling. The free electrons' damping isn't calculated, but taken as 0.1 eV. The transitions between bands are smeared by 0.1 eV, and their lifetimes, which would smooth peaks and dips, are left out.", "A reflectance is a flat surface's at normal incidence, and the colour is that of its mirror reflection in daylight. They and ε are means over polarisations. The film is free-standing and has that mean ε, and the sunlight is AM1.5G. The sphere is far smaller than the wavelength, and a value for a range is a mean over photon energy.", "Local fields would change ε most for light polarised perpendicular to its layers.", "The lowest plasmon is taken as the first energy at which ε₁ rises through zero with an ε₂ under 2, or under 5 if that zero is sharp. The strongest peak of energy loss can lie far higher."], "values": {"unscreened_plasma_energy_of_free_electrons_eV": 2.4, "least_unscreened_plasma_energy_over_polarisations_eV": 2.25, "polarisation_of_plasmon_and_onset": "none, as they are those of the mean ε", "lowest_plasmon_eV": 0.93, "interband_onset_eV": null, "width_of_clear_window_above_plasmon_eV": 0.51, "reflectance_percent": {"450 nm": 31, "550 nm": 34, "633 nm": 32, "650 nm": 31}, "permittivity_at_633_nm": {"ε1": 11, "ε2": 4.9}, "interband_ε2": {"0.5 eV": 12, "0.75 eV": 5.2, "1 eV": 0.08, "1.25 eV": 0.39, "1.5 eV": 1.3, "2 eV": 5.2, "3 eV": 7.7, "5 eV": 11}, "colour_CIELAB": {"L*": 64, "a*": -2, "b*": 3, "C*": 3}, "sunlight_absorbed_by_an_opaque_piece_percent": 69, "daylight_through_a_10_nm_film_percent": 47, "width_of_hyperbolic_range_eV": 0.19, "absorption_of_a_small_sphere_in_water_um2_per_um3": {"400 to 700 nm": 8.0, "700 to 1350 nm": 2.9}, "mean_interband_ε2_from_800_to_2500_nm": 2.9}, "structure": {"cell": {"a": 6.608, "c": 6.759}, "sites": [["Sn", "2c", "1/3", "2/3", 0], ["Si", "2e", 0, 0, 0.1704], ["Se", "6k", 0.3285, 0, 0.2726]], "relaxed_in": "r²SCAN+rVV10", "starting_structure": "a calculated one from the Alexandria database"}, "ground_state": {"method": "r²SCAN+rVV10", "program": "dft", "energy_above_hull_meV_per_atom": 49, "magnetic_order": "none"}, "notes_on_the_results": {"notes": ["The free electrons' plasma energy is 2.40 eV (2.5 across c and 2.3 along c). With the transitions between bands, the lowest plasmon lies at 0.93 eV, where the mean ε₁ rises through zero and ε₂, with the free electrons' part, is 1.2. By axis, the lowest plasmons are: 0.99 eV across c and 0.71 eV along c.", "Up to 8 eV, the mean ε₂ of the transitions between bands has local peaks of 7.8 at 2.4 eV and 13 at 4.7 eV. It is already over 1 at 0.3 eV, the lowest energy that is looked at, so no onset is given. But it falls under 1 higher up. Counting only energies below 5 eV, it stays there longest from 0.90 eV, and that stretch ends at 1.44 eV. It stays under 1 from the plasmon up to 1.44 eV, which is a clear window of 0.51 eV.", "Between 0.5 and 5 eV, a small sphere of it in water absorbs with its most prominent peak at 0.92 eV, where its cross-section for each volume is 36 μm² per μm³ and ε is −2.9 + 1.6i for the polarisation that absorbs most. The sphere's plasmon needs ε₁ near −3.5 and a small ε₂.", "From 0.77 eV to 0.96 eV the crystal is hyperbolic: ε₁ is negative for one polarisation and positive for another, and in both larger in size than ε₂. The loss matters least at 0.92 eV, where ε is −2.9 + 1.6i across c and 4.5 + 0.65i along c. Its lower end is set by the negative ε₁, and just beyond it ε is −8.6 + 8.8i across c. Its upper end is set by the negative ε₁, and just beyond it ε is −0.69 + 0.92i across c."]}, "run_times": {"this_property": ["r²SCAN+rVV10 single point with independent-particle optics (10 atoms, 7×7×7 k-mesh, 138 bands, k·p interpolation between the k-points): 84 s on 4 vCPUs (Intel Xeon)."]}}